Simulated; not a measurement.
{"formula": "AgCu2MgO2(SeO4)2", "space_group": "P1", "property": "electric field gradients and quadrupole couplings", "method": {"name": "r²SCAN+U (U = 3 eV on Cu)", "program": "dft", "known_error": "In our tests on 74 crystals, none a known magnet or with a U, 83 quadrupole couplings lay typically 10% from the measured ones, but small ones can be far off, and in four salts with nearly degenerate d orbitals Fe's Mössbauer splittings were mostly 1.6 to 3 times too large."}, "notes": ["The gradients are for atoms at rest. Vzz is the tensor's principal value of largest size. A coupling is the size of eQVzz/h, for the isotope's tabulated quadrupole moment Q (Stone, IAEA, INDC(NDS)-0833, 2021). A site's number counts its element's sites in the structure's order.", "The gradients are those of the magnetic state, whose order, uneven filling of the orbitals or slight distortion can give a site a gradient or an asymmetry that the structure's symmetry forbids. Where it makes a site's atoms differ, the largest is given. An NQR line leaves out the hyperfine field of that order, which would split it.", "The remaining notes are on the crystal's structure and ground state.", "In our tests on ten oxides and oxychlorides of divalent Cu, the gap in r²SCAN with a U missed measured ones by 0.4 eV on average, and was from 1.0 too narrow to 0.4 too wide.", "r²SCAN+U can choose the wrong magnetic order, or give one to a crystal that really has none.", "Where Cu is beyond divalent, the gap and the moments can be false: r²SCAN with a U gave both to LaCuO₃, whose films are paramagnetic metals (Wang et al., arXiv:2504.07369, 2025)."], "caution": "Some of these results are doubtful; see the notes after them.", "structure": {"cell": {"a": 5.743, "b": 5.965, "c": 7.289, "alpha": 101.9, "beta": 100.31, "gamma": 113.82}, "sites": [["Ag", "1a", 0, 0, 0], ["Cu", "1a", 0.4074, 0.359, 0.4421], ["Cu", "1a", 0.903, 0.8523, 0.4225], ["Mg", "1a", 0.9709, 0.451, 0.605], ["Se", "1a", 0.3204, 0.6684, 0.1349], ["Se", "1a", 0.4902, 0.0523, 0.7528], ["O", "1a", 0.0948, 0.2115, 0.498], ["O", "1a", 0.1712, 0.5264, 0.9004], ["O", "1a", 0.1829, 0.8284, 0.623], ["O", "1a", 0.2082, 0.8675, 0.2248], ["O", "1a", 0.2232, 0.4293, 0.2397], ["O", "1a", 0.5005, 0.1789, 0.973], ["O", "1a", 0.5971, 0.2835, 0.6407], ["O", "1a", 0.6463, 0.8201, 0.1812], ["O", "1a", 0.6843, 0.9145, 0.7268], ["O", "1a", 0.727, 0.5057, 0.4022]], "relaxed_in": "r²SCAN+U (U = 3 eV on Cu)", "starting_structure": "a calculated one from the Materials Project"}, "values": {"sites": {"Ag": {"Vzz_1e21_V_per_m2": -9.32, "asymmetry": 0.59}, "Cu1": {"Vzz_1e21_V_per_m2": -13.7, "asymmetry": 0.17, "Vzz_axis": "at 86° to its shortest bond (to O)", "isotope": "63Cu", "quadrupole_coupling_size_MHz": 72.8, "highest_NQR_line_MHz": 36.6}, "Cu2": {"Vzz_1e21_V_per_m2": -11.1, "asymmetry": 0.18, "Vzz_axis": "at 88° to its shortest bond (to O)", "isotope": "63Cu", "quadrupole_coupling_size_MHz": 59.0, "highest_NQR_line_MHz": 29.7}, "Mg": {"Vzz_1e21_V_per_m2": -2.06, "asymmetry": 0.35, "isotope": "25Mg", "quadrupole_coupling_size_MHz": 9.9, "highest_NQR_line_MHz": 2.9}, "Se1": {"Vzz_1e21_V_per_m2": 5.41, "asymmetry": 0.46}, "Se2": {"Vzz_1e21_V_per_m2": -9.04, "asymmetry": 0.68}, "O1": {"Vzz_1e21_V_per_m2": 12.5, "asymmetry": 0.97, "isotope": "17O", "quadrupole_coupling_size_MHz": 7.71, "highest_NQR_line_MHz": 2.05}, "O2": {"Vzz_1e21_V_per_m2": 17.7, "asymmetry": 0.11, "isotope": "17O", "quadrupole_coupling_size_MHz": 10.9, "highest_NQR_line_MHz": 3.27}, "O3": {"Vzz_1e21_V_per_m2": 16.9, "asymmetry": 0.32, "isotope": "17O", "quadrupole_coupling_size_MHz": 10.4, "highest_NQR_line_MHz": 3.07}, "O4": {"Vzz_1e21_V_per_m2": 17.7, "asymmetry": 0.15, "isotope": "17O", "quadrupole_coupling_size_MHz": 11.0, "highest_NQR_line_MHz": 3.27}, "O5": {"Vzz_1e21_V_per_m2": 17.0, "asymmetry": 0.61, "isotope": "17O", "quadrupole_coupling_size_MHz": 10.5, "highest_NQR_line_MHz": 2.97}, "O6": {"Vzz_1e21_V_per_m2": 18.1, "asymmetry": 0.05, "isotope": "17O", "quadrupole_coupling_size_MHz": 11.2, "highest_NQR_line_MHz": 3.37}, "O7": {"Vzz_1e21_V_per_m2": 16.6, "asymmetry": 0.61, "isotope": "17O", "quadrupole_coupling_size_MHz": 10.3, "highest_NQR_line_MHz": 2.91}, "O8": {"Vzz_1e21_V_per_m2": 18.1, "asymmetry": 0.42, "isotope": "17O", "quadrupole_coupling_size_MHz": 11.2, "highest_NQR_line_MHz": 3.26}, "O9": {"Vzz_1e21_V_per_m2": 17.2, "asymmetry": 0.18, "isotope": "17O", "quadrupole_coupling_size_MHz": 10.6, "highest_NQR_line_MHz": 3.17}, "O10": {"Vzz_1e21_V_per_m2": 14.1, "asymmetry": 0.71, "isotope": "17O", "quadrupole_coupling_size_MHz": 8.75, "highest_NQR_line_MHz": 2.43}}}, "ground_state": {"method": "r²SCAN+U", "program": "dft", "energy_above_hull_meV_per_atom": 121, "magnetic_order": "antiferromagnetic", "kind_of_order_is_decided_in_this_method": false}, "notes_on_the_results": {"notes": ["By Löwdin's projections, Cu1's d orbitals hold 9.18 electrons, and dxy + dx²−y² − (dxz + dyz)/2 − dz² is −0.69, with z along the axis of Vzz; Cu2's d orbitals hold 9.23 electrons, and dxy + dx²−y² − (dxz + dyz)/2 − dz² is −0.61, with z along the axis of Vzz. These counts move charge from anions to cations, so they compare only between sites with like neighbours, and to about 0.03 electron. A positive imbalance makes Vzz more positive, but uneven p orbitals, which aren't counted, often outweigh it.", "Where the asymmetry is near 1, Vzz's sign and axis say little.", "The remaining notes are on the crystal's structure and ground state.", "The crystal's relaxation began in space group Cm with 16 atoms in the primitive cell, and didn't keep that symmetry.", "The magnetic order is undecided, since a start with parallel spins from this structure ends lower.", "Against the structure on which the magnetic orders were first compared, the lowest one's relaxation strains the crystal by up to 5.3% and shifts atoms by up to 0.54 Å.", "Relaxed from the crystal's structure, a start with parallel spins ends as low or lower, so the magnetic order is in doubt.", "The electrons with a U may settle in several states, and this is the lowest that a search found in this cell."]}, "run_times": {"this_property": ["r²SCAN+U single point with electric field gradients (32 atoms, 128 k-points, spin-polarised): 6.0 min on 16 vCPUs (AMD EPYC).", "r²SCAN+U single point (32 atoms, 128 k-points, spin-polarised): 5.7 min on 16 vCPUs (AMD EPYC).", "Together these used 3.1 vCPU-hours."]}}